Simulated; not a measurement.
{"title": "A matched pair for the selective deposition of Si: Si₂H₆, with no inhibitor, on bare Si and on Si₂N₂O", "precursor": "Si₂H₆ [disilane]", "series": ["Selective deposition: each precursor, with no inhibitor, on two surfaces. The first is bare Si(100), with buckled dimers (p(2×2)), and the second is amorphous Si₂N₂O with 1.7 NH₂, 3.4 OH and 3.4 NH per nm²", "Selective deposition: Si₂H₆ [disilane], with no inhibitor, on two surfaces. The first is bare Si(100), with buckled dimers (p(2×2)), and the second is each member in turn"], "method": "Plane-wave PAW DFT, on periodic slabs. Learned potentials quenched any glass and proposed the poses and paths, and r²SCAN+rVV10 refined the lowest, so it gives the structures, bond lengths and charges. The other functionals' energies are single points on those structures, with hybrids only where the slab has a gap. A lower pose or path may exist, and only a few sorts of first reaction were searched.", "known_errors": "Such calculations failed our test of whether they predict a measured selectivity. A kinetic rule, which we fixed beforehand, turned their energies into a call of growth on one surface, on the other, or with no selectivity. It was right for 22 of 50 published cases (44%), where always saying “no selectivity” is right for 25. Of the 25 selective cases it got 6 and had 3 backwards, and it called 9 of the other 25 selective. Where all the functionals agreed it was right for 19 of 38. On 24 further cases it got 11, as does that same guess. This tests the slabs, the energies and that rule together, and says nothing of any one energy's accuracy. The simpler comparisons of rates that are given here weren't tested themselves, and neither they nor the methods' agreement should be read as a forecast of whether or where a film grows. Each surface is one small, ideal patch, which is taken to stay as it is. A rate is that of the most reactive site that was found, however scarce, so a face with few such sites can seem as reactive as one with many. Steps, grain boundaries, dirt, later reactions, the precursor's decomposition in the gas and the growth of nuclei are left out, so a ratio of first steps' rates isn't a film's selectivity. This method's transition states missed our check against measurements: r²SCAN+rVV10 put 18 of 19, mostly of small molecules on silicon and metals, lower against the gas than experiments do, and was off by 0.38 eV on average (76% of their mean size, or 3.7 decades in a rate at 250 °C), and rev-vdW-DF2 by 0.30 eV (59%). A second check judged r²SCAN+rVV10's mean errors by pass marks that we fixed beforehand. Its measurements are mostly of small molecules, and its desorptions mostly of weakly bound ones, near 200 K. The 55 free-energy barriers to desorption from metals were 22% off, mostly too high, which passes, but is no better than guessing one value for all (rev-vdW-DF2 was 30% off, mostly too low, and misses). Without Au and Ag r²SCAN+rVV10's error is 32%, which would miss. The 31 on bare oxides and graphite were 18% off, which passes (rev-vdW-DF2 was 29% off, and misses). The 20 prefactors of desorption were 1.5 decades off, mostly too high, which only just passes, but is no better than guessing one value for all. The 16 free-energy barriers to a first reaction on metals were 26% off, mostly too low, which misses (rev-vdW-DF2 was 26% off, mostly too low, and misses). The 14 free-energy barriers to a layer's decomposition on metals were 51% off, mostly too high, which misses, and is no better than guessing one value for all (rev-vdW-DF2 was 50% off, and misses). The worst was four times too high, in a perfect layer that left its fragments no free site, and 3 more layers gave no value. The 10 chances that a precursor reacts at a collision were 4.2 decades off, too high in 8, which misses, and is no better than guessing one value for all (rev-vdW-DF2 was 4.0 decades off, too high in 8, and misses). About half of those references are our estimates from the dose that saturates a face, whereas the calculation is for its best site. The 12 chances that H₂ or CH₄ reacts at a collision with a metal were 1.6 decades off, too high in 12, which passes (rev-vdW-DF2 was 1.0 decades off, too high in 10, and passes). The 43 full layers' densities were 27% off, which misses. On metals the outcome was right for 42 of 43 molecules that react on heating, and 18 of 27 that leave whole, which misses. Another 5 of its slowest cases hadn't ended. No rate was checked for a precursor of Mo, Ru or Hf, on a native oxide, or for any precursor on a layer. The Si₂N₂O slab isn't in its lowest form. The values here count from the slab as it was prepared, unless they say otherwise.", "definitions": "Energies are electronic ones, in eV, with no zero-point term. A binding energy, a top and a reaction energy count from the surface and the molecule apart, and are negative where they lie lower. A reaction's top is its highest saddle, or what stands in for one, and its products may lie higher still. Its barrier is that top above the whole molecule's bound state, as it's given. No barrier was searched between that state and the gas or a path's start, so the desorption barrier is taken as the binding's size. A reaction's values are those of the site where its path was followed, and its product may lie lower at another. A table of the fastest reaction's rates takes each method's own fastest at each temperature. A star marks what is bound to the surface, and ·H a molecule or ligand that has taken up a hydrogen.", "rates": {"about": "Rates are by transition-state theory, from each named method's energies on r²SCAN+rVV10's structures, with a value for each temperature. The spread is the range of the methods' logarithms. rev-vdW-DF2 and optB88-vdW are close kin, so their agreement shows little. Gases are ideal, with their translation, rigid rotation, symmetry number and spin. Calculated vibrations are r²SCAN+rVV10's harmonic ones, of the whole molecule and of the surface's light atoms that it engages. A small imaginary one counts as real, and any under 50 cm⁻¹ is raised to that. Estimated vibrations come from a rule of ours, which turns a gas's rigid motions into soft vibrations and is fitted to calculated ones, so their prefactors are only typical ones. On 919 calculated states, most of them outside that fit, it misses the free energy's thermal part by 12% on average (about 13-fold in a rate at 280 °C), and by far more with bulky ligands, so it's shifted to match a like calculated state where there is one. Every site is taken to cover 0.2 nm², to match the calculated one, to ignore its neighbours and to trap each molecule that strikes it while it's empty. Desorption follows from that by detailed balance. “At once” marks a constant over kT/h, about 10¹³ s⁻¹, where this theory fails and no spread is given. A reaction's rate is how fast an unreacted site is converted for good, if that were its only reaction. A product can fall back until its by-product leaves, or until a further step uses it up, which is assumed to take a second. Only the time that a site spends unreacted is counted, so a rate can exceed that step's. The rate includes the wait for a molecule, so it can't exceed the collisions, and methods that all reach that limit may still differ on the barrier. Tunnelling, other conformers and a weakly bound molecule's free gliding are left out, so the spread isn't the whole error. These are single steps on an ideal face, and not rates of growth.", "celsius": [400, 500, 600], "pressures_Pa": {"precursor": 10}}, "surfaces": {"bare Si": {"is": "bare Si(100), with buckled dimers (p(2×2))", "note": "The p(2×2) buckling stands in for the real face's closely related c(4×2).", "slab's_band_edges_from_the_vacuum_eV": {"r²SCAN+rVV10": {"highest_filled": -5.35, "lowest_empty": -4.9}, "HSE06-D3(BJ)": {"highest_filled": -5.51, "lowest_empty": -4.7}}}, "Si₂N₂O": {"is": "amorphous Si₂N₂O with 1.7 NH₂, 3.4 OH and 3.4 NH per nm²", "note": "This is one patch of 1.2 nm² of one glass, whose sites differ from each other and from other patches'. Its top has tetrahedra that share an edge, which may be unusually reactive.", "slab's_band_edges_from_the_vacuum_eV": {"r²SCAN+rVV10": {"highest_filled": -5.58, "lowest_empty": -1.13}, "HSE06-D3(BJ)": {"highest_filled": -6.24, "lowest_empty": -1.03}}}}, "precursor_on_the_clean_surfaces": {"bare Si": {"cell": "1.18 nm², 72 atoms before the gas, 2×2 k-points and 510 eV", "doubts": ["Scissions were searched for within a row of dimers. One across the trough between two rows is given only if a pose fell that way, and its top might be lower, as one molecule's was by 0.25 eV."], "whole_molecule": {"held_by": "one of its H, which bridges to the face's Si", "shortest_distances_Å": {"its H to the face's Si": 1.79}, "its_most_stretched_bond": "Si–H, by 5%", "binding_energy_eV": {"r²SCAN+rVV10": -0.63, "rev-vdW-DF2": -0.6, "optB88-vdW": -0.68, "HSE06-D3(BJ)": -0.84, "spread": "0.24 eV (38%)"}, "vibrations": "calculated", "desorption": {"log10_prefactor_per_second_at_500_C": 15.3, "log10_rate_constant_per_second": {"r²SCAN+rVV10": [11.7, 12.2, 12.5], "rev-vdW-DF2": [11.9, 12.4, 12.7], "optB88-vdW": [11.4, 11.9, 12.3], "HSE06-D3(BJ)": [10.2, 10.8, 11.3], "spread": [1.6, 1.4]}}}, "fastest_reaction_by_r²SCAN+rVV10_at_500_C": {"equation": "Si₂H₆ → SiH₂(SiH₃)* + H*", "doubts": ["Some of these results are doubtful; see the notes after them."], "sort": "scission of its Si–H bond", "lengths_at_its_top_Å": {"Si–H, parting": 1.62, "Si–Si, forming": 2.97, "H–Si, forming": 1.85}, "barrier_eV": {"r²SCAN+rVV10": 0.12, "rev-vdW-DF2": 0.18, "optB88-vdW": 0.24, "HSE06-D3(BJ)": 0.22, "spread": "0.12 eV (100%)"}, "top_eV": {"r²SCAN+rVV10": -0.51, "rev-vdW-DF2": -0.42, "optB88-vdW": -0.44, "HSE06-D3(BJ)": -0.62, "spread": "0.20 eV (39%)"}, "reaction_energy_eV": {"rev-vdW-DF2": -2.01, "optB88-vdW": -2.08, "HSE06-D3(BJ)": -2.32}, "vibrations": "calculated", "log10_prefactor_per_second_at_500_C": 11.4, "notes_on_the_results": {"doubts": ["By r²SCAN+rVV10 at 500 °C its product mostly falls back, so its rate rests on the assumed further step, and would be higher if that is quicker."]}}, "other_reactions": [{"equation": "Si₂H₆ → SiH₃* + SiH₃*", "doubts": ["Its top is the highest structure on the lowest way through all that DFT's search calculated, and may be no true saddle."], "r²SCAN+rVV10": {"top_eV": 0.05, "reaction_energy_eV": -2.58}}]}, "Si₂N₂O": {"cell": "1.18 nm², 115 atoms before the gas, 1×1 k-points and 540 eV", "whole_molecule": {"held_by": "no bond or hydrogen bond, going by distances", "shortest_distances_Å": {"its H to the face's H": 2.06}, "binding_energy_eV": {"r²SCAN+rVV10": -0.47, "rev-vdW-DF2": -0.42, "optB88-vdW": -0.57, "HSE06-D3(BJ)": -0.59, "ωB97M-V": -0.55, "spread": "0.17 eV (36%)"}, "vibrations": "calculated", "desorption": {"log10_rate_constant_per_second": {"r²SCAN+rVV10": [13.0, "at once", "at once"], "rev-vdW-DF2": ["at once", "at once", "at once"], "optB88-vdW": [12.2, 12.6, 12.9], "HSE06-D3(BJ)": [12.1, 12.5, 12.8], "ωB97M-V": [12.4, 12.7, 13.0]}}}, "fastest_reaction_by_r²SCAN+rVV10_at_500_C": {"equation": "O–H* + Si₂H₆ → O–SiH₂(SiH₃)* + H₂", "sort": "exchange of its H with the face's O–H", "lengths_at_its_top_Å": {"O–H, parting": 1.07, "Si–H, parting": 1.86, "H–H, forming": 1.27, "Si–O, forming": 1.79}, "barrier_eV": {"r²SCAN+rVV10": 1.44, "rev-vdW-DF2": 1.38, "optB88-vdW": 1.46, "HSE06-D3(BJ)": 1.46, "ωB97M-V": 1.62, "spread": "0.24 eV (17%)"}, "top_eV": {"r²SCAN+rVV10": 0.97, "rev-vdW-DF2": 0.96, "optB88-vdW": 0.88, "HSE06-D3(BJ)": 0.87, "ωB97M-V": 1.06, "spread": "0.19 eV (20%)"}, "desorption_barrier_of_the_by_product_eV": "The products lie under 0.1 eV higher apart than where the path ended, which may be a strained state.", "vibrations": "calculated", "log10_prefactor_per_second_at_500_C": 12.0}, "other_reactions": [{"equation": "N–H* + Si₂H₆ → N–SiH₂(SiH₃)* + H₂", "r²SCAN+rVV10": {"top_eV": 1.1}}, {"equation": "O–H* + Si₂H₆ → O–SiH₃* + SiH₄", "r²SCAN+rVV10": {"top_eV": 1.2}}, {"equation": "N–H* + Si₂H₆ → N–SiH₃* + SiH₄", "r²SCAN+rVV10": {"top_eV": 1.3}}]}}, "comparison": {"about": "These are calculated steps on ideal slabs, and no forecast of whether or where a film grows, even where the methods agree. A rule that we built on such steps called 22 of 50 published cases of selective deposition rightly (44%), where always saying “no selectivity” gets 25. What follows comes from the same states as the rates above. The precursor's uptake is how often an empty site gains it for at least a second. Where the bound molecule stays that long, every collision is assumed to count, less any that a calculated saddle before that state turns back. Otherwise it's the collisions times the chance of its likeliest reaction that leaves its central atom there. It has a range where a product can fall back or carry that atom off, or where the whole molecule, if it ignored its neighbours, would fill most sites but leaves within a second, as the further step that uses that state up takes a second or no time. Where r²SCAN+rVV10 has a by-product leave within that second, its calculated exit is the further step, and gives no range.", "log10_of_the_precursor's_uptake_on_bare Si_over_that_on_Si₂N₂O": {"r²SCAN+rVV10": [9.7, "7.2 to 8.5", "5.6 to 7.4"], "rev-vdW-DF2": [8.4, "5.9 to 7.9", "5.3 to 6.9"], "optB88-vdW": [8.3, "5.7 to 7.5", "4.9 to 6.5"], "HSE06-D3(BJ)": [9.6, "7.1 to 8.5", "5.6 to 7.5"], "spread": [1.4, 1.5, 1.0]}, "at_500_C": "By r²SCAN+rVV10, on bare Si the precursor is taken up by reacting (Si₂H₆ → SiH₂(SiH₃)* + H*), at about 10^2 s⁻¹, or at about 10^3 s⁻¹ if that product, which can fall back, is used up at once. On bare Si that reaction may have an easier way than the one that is given, so the rate may be too low. On Si₂N₂O the precursor is taken up by reacting (O–H* + Si₂H₆ → O–SiH₂(SiH₃)* + H₂), at about 10^-5 s⁻¹. Its calculated uptake is at least tenfold faster on bare Si by all 4 methods."}, "run_times": {"about": "Measured hours of all the calculations that this pair draws on, most of which other records share. A card is a GPU.", "programs": ["dft", "dft", "PET-MAD-S 1.6.0", "simple-dftd3 1.7"], "r²SCAN+rVV10": {"core_hours": 173.14}, "rev-vdW-DF2": {"core_hours": 7.42}, "optB88-vdW": {"core_hours": 13.9}, "HSE06-D3(BJ)": {"core_hours": 37.35}, "ωB97M-V": {"core_hours": 74.02, "card_hours": 0.01}, "searches, and other runs": {"core_hours": 163.34, "card_hours": 0.25}}}